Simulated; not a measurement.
{"formula": "Ta2NbSe4", "space_group": "C2/m", "property": "band gap", "method": {"name": "HSE06, without phonons or spin–orbit coupling", "program": "dft", "known_error": "In our tests HSE06 left no gap in two magnets that are measured to have one of about 1 eV or more."}, "notes": ["The calculation keeps the crystal's symmetry, so it could miss a gap that needs orbitals or charges to order, or atoms to pair.", "Spin–orbit coupling, which is left out, can open a gap in a partly filled 4d or 5d shell.", "The remaining notes are on the crystal's structure and ground state.", "r²SCAN can give a metal moments that are too large, or that the real one lacks, and can choose the wrong order."], "values": {"band_gap_eV": 0.0}, "structure": {"cell": {"a": 14.178, "b": 3.47, "c": 6.333, "beta": 114.58}, "sites": [["Ta", "4i", 0.2555, 0, 0.3246], ["Nb", "2a", 0, 0, 0], ["Se", "4i", 0.1048, 0, 0.4537], ["Se", "4i", 0.3583, 0, 0.0209]], "relaxed_in": "r²SCAN", "starting_structure": "a calculated one from the Alexandria database"}, "ground_state": {"method": "r²SCAN", "program": "dft", "energy_above_hull_meV_per_atom": 44, "band_gap_eV": 0.0, "band_gap_with_spin_orbit_eV": 0.0, "magnetic_order": "antiferromagnetic"}, "run_times": {"this_property": ["HSE06 single point with band energies, 2 runs (14 atoms, 64 k-points, bands at 9 k-points, spin-polarised): 70 s to 1.8 min each on 32 vCPUs.", "PBEsol+U single point, 6 runs (14 atoms, 12 k-points, spin-polarised): 9 to 28 s each on 4 vCPUs (Intel Xeon), summing to 77 s.", "PBEsol+U search for the lowest filling of the orbitals (14 atoms, 12 k-points, spin-polarised, light settings): 4.3 min on 4 vCPUs (Intel Xeon).", "Together these used 1.9 vCPU-hours."]}}